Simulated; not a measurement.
{"formula": "MgPdZn3", "space_group": "P2_1/m", "property": "optical response and colour of a metal", "method": {"name": "r²SCAN", "program": "dft", "known_error": "In our tests on 21 metals, its reflectance near 633 nm missed the measured one by 4 percentage points in the median, but by 19 to 28 in copper, TiN and AuAl₂, and in an earlier test by 38 in VN."}, "notes": ["The spectrum is that of independent particles, without local fields or spin–orbit coupling. The free electrons' damping isn't calculated, but taken as 0.1 eV. The transitions between bands are smeared by 0.1 eV, and their lifetimes, which would smooth peaks and dips, are left out.", "A reflectance is a flat surface's at normal incidence, and the colour is that of its mirror reflection in daylight. They and ε are means over polarisations. The film is free-standing and has that mean ε, and the sunlight is AM1.5G. The sphere is far smaller than the wavelength, and a value for a range is a mean over photon energy.", "The lowest plasmon is taken as the first energy at which ε₁ rises through zero with an ε₂ under 2, or under 5 if that zero is sharp. The strongest peak of energy loss can lie far higher. Over 8 eV ε₁ often grazes zero, so the plasmon can be many eV wide, and another zero could have counted. Its energy hasn't been tested against measurement."], "values": {"unscreened_plasma_energy_of_free_electrons_eV": 5.04, "least_unscreened_plasma_energy_over_polarisations_eV": 4.15, "polarisation_of_plasmon_and_onset": "in the direction in which the crystal conducts best", "lowest_plasmon_eV": 11.94, "interband_onset_eV": null, "reflectance_percent": {"450 nm": 62, "550 nm": 66, "633 nm": 75, "650 nm": 76}, "permittivity_at_633_nm": {"ε1": -17, "ε2": 17}, "interband_ε2": {"0.5 eV": 107, "0.75 eV": 87, "1 eV": 64, "1.25 eV": 43, "1.5 eV": 33, "2 eV": 15, "3 eV": 12, "5 eV": 4.0}, "plasmonic_quality_−ε1/ε2_at_633_nm": 1.0, "colour_CIELAB": {"L*": 86, "a*": 3, "b*": 5, "C*": 6}, "sunlight_absorbed_by_an_opaque_piece_percent": 27, "daylight_through_a_10_nm_film_percent": 25, "width_of_hyperbolic_range_eV": 0.0, "absorption_of_a_small_sphere_in_water_um2_per_um3": {"400 to 700 nm": 15, "700 to 1350 nm": 2.6}, "mean_interband_ε2_from_800_to_2500_nm": 65}, "structure": {"cell": {"a": 4.903, "b": 5.134, "c": 6.248, "beta": 90.52}, "sites": [["Mg", "2e", 0.1362, 0.25, 0.287], ["Pd", "2e", 0.8856, 0.25, 0.8752], ["Zn", "2e", 0.6253, 0.25, 0.5282], ["Zn", "4f", 0.3538, 0.0088, 0.8241]], "relaxed_in": "r²SCAN", "starting_structure": "a calculated one from the Alexandria database"}, "ground_state": {"method": "r²SCAN", "program": "dft", "energy_above_hull_meV_per_atom": 86, "magnetic_order": "none"}, "notes_on_the_results": {"notes": ["The free electrons' plasma energy is 5.04 eV (5.7 along b, 5.2 at 22° from c and 4.2 at 23° from a). The plasmon is given for light polarised in the direction in which the crystal conducts best. With the transitions between bands, the lowest plasmon lies at 11.94 eV, where that polarisation's ε₁ rises through zero and ε₂, with the free electrons' part, is 1.1.", "Up to 8 eV, the mean ε₂ of the transitions between bands has a local peak of 108 at 0.6 eV. For light polarised in the direction in which the crystal conducts best, the ε₂ of the transitions between bands is already over 1 at 0.3 eV, the lowest energy that is looked at, so no onset is given. A clear window, in which it stays under 1 just above the plasmon, is looked for only where the plasmon lies under 5 eV.", "At 633 nm, depending on the polarisation, the reflectance runs from 72 to 78%, a contrast of 6 points.", "The absorption of a small sphere of it in water has no strong, clear peak between 0.5 and 5 eV, but rises to 131 μm² per μm³ by 5 eV. The sphere's plasmon needs ε₁ near −3.5 and a small ε₂.", "From 0.48 eV to 0.72 eV, ε₁ is negative for one polarisation and positive for another, and that is the widest of several such stretches. But to count as hyperbolic it has to be larger in size than ε₂ in both, and no such range is 0.05 eV wide. Within that stretch it comes nearest at 0.56 eV, where ε is −72 + 150i along b and 15 + 77i at 19° from a."]}, "run_times": {"this_property": ["r²SCAN single point with independent-particle optics (10 atoms, 360 k-points, 180-point k-mesh for the optics, 124 bands, k·p interpolation between the k-points): 2.0 min on 4 vCPUs (AMD EPYC)."]}}